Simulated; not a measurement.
{"formula": "TaAsO4", "space_group": "Pc", "property": "spin–orbit splittings at the band edges", "method": {"name": "r²SCAN with spin–orbit coupling", "program": "dft", "known_error": "In our tests on 11 semiconductors with no atom heavier than tellurium, r²SCAN's split-off energies were typically 5% under the measured ones (in Carrier and Wei, arXiv:cond-mat/0403409), while its gaps are usually too narrow, and its spin splittings have had only one test against measurement (Sakano et al., arXiv:1205.3005)."}, "notes": ["The bands, and so the gap, were made self-consistent with spin–orbit coupling, with no atom moved.", "Coordinates of k are in the reciprocal axes of the conventional cell.", "The remaining notes are on the crystal's structure and ground state.", "In a wide-gap oxide of Ti, V, Nb, Ta, Mo or W, the gap in r²SCAN is typically 0 to 15% below the measured edge of absorption, by our tests."], "values": {"r²SCAN_gap_without_the_coupling_eV": 3.07, "r²SCAN_gap_with_the_coupling_eV": 3.02, "valence_top_at": "near k = (0.49, 0.48, −0.01)", "conduction_bottom_at": "near k = (0.52, 0.5, −0.32)", "valence_spin_splitting_meV": 6, "valence_spin_splitting_coefficient_α_eV_Å": 0.1, "conduction_spin_splitting_meV": 63}, "structure": {"cell": {"a": 5.088, "b": 5.487, "c": 5.664, "beta": 101.32}, "sites": [["Ta", "2a", 0, 0.1617, 0], ["As", "2a", 0.4491, 0.3128, 0.5868], ["O", "2a", 0.238, 0.1119, 0.7232], ["O", "2a", 0.2455, 0.4212, 0.109], ["O", "2a", 0.7094, 0.3632, 0.85], ["O", "2a", 0.8493, 0.1043, 0.2781]], "relaxed_in": "r²SCAN", "starting_structure": "a calculated one from the Materials Project"}, "ground_state": {"method": "r²SCAN", "program": "dft", "energy_above_hull_meV_per_atom": 59, "magnetic_order": "none"}, "notes_on_the_results": {"notes": ["Without the coupling, neither edge is a threefold level that lies clear of the other bands, so no split-off energy is given.", "Spins at the valence edge: the band's two branches lie 5.8 meV apart. The edge lies 0.035 Å⁻¹ from the zone-boundary point k = (0.5, 0.5, 0), where time reversal makes them meet, and 1.6 meV higher than the band there. Near that point they part by 2αk, with a linear coefficient α of 0.10 eV Å roughly along [3 0 2], under 0.05 along [0 1 0], and next to nothing at right angles to both. The spins circle round the point at right angles to k, in Rashba's pattern. Their component along any one axis makes up at most 82% of their squared length, with each direction of k weighted by its splitting squared. Rashba's pattern makes up 86% of the spins' squared length, with the same weights.", "Spins at the conduction edge: the band's two branches lie 63 meV apart, with their spins along [0 1 0]. The edge is a valley away from the k-points at which time reversal makes them meet, so it has no linear coefficient. Of such points the band comes nearest to the edge at the zone-boundary point k = (0.5, 0, −0.5), 104 meV higher, near which its branches part by 2αk, with α of 0.39 eV Å along [1 0 1], 0.22 roughly along [3 0 −2], and next to nothing at right angles to both.", "The remaining notes are on the crystal's structure and ground state.", "Another structure of this formula, one built by analogy with a form of BiTaO₄, in space group P-1, lies 35 meV per atom below the crystal."]}, "run_times": {"this_property": ["r²SCAN+SOC single point with band energies (12 atoms, 60 k-points, with a search for the band edges over many further k-points): 26 s on 16 vCPUs (AMD EPYC)."]}}